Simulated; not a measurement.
{"material": "amorphous Nb₀.₉In₀.₁O₂.₄ on 4H-SiC", "family": "amorphous insulators on GaN and silicon carbide", "design": {"channel": "4H-SiC", "host": "Nb", "guest": "In", "share": 0.1, "nitrogen": 0}, "what": "one periodic stack of amorphous Nb₀.₉In₀.₁O₂.₄ and 4H-SiC(0001), with two interfaces", "formula": "In3Nb25C120H24O79Si120", "method": "Quenched from the melt with the learned potential PET-MAD, and partly relaxed in r²SCAN with the channel's inner planes held. The barriers use this stack's line-up, HSE06 edges for the channel, and dielectric-dependent PBE0 edges for the vibrating glass. The channel is two mirrored halves, whose backs are capped with hydrogen and face each other across a gap.", "check_against_measurements": {"summary": "Barriers for holes were compared with 18 photoemission values from three groups, mostly of simple oxides on GaN. A change of insulator within one group's values was 0.63 eV off, against 1.03 eV for predicting no change, but among the metal oxides alone it was hardly better than predicting no change. Barriers for electrons failed the same check (1.6 eV off, no better than no change), and oxynitrides, the interface's own dipole and the other properties are unchecked.", "properties": {"barrier for holes": {"bar": "missed, with an error in a change of 0.63 eV, where 0.5 was allowed and predicting no change gives 1.03", "least_change_taken_as_resolved": "0.65 eV"}}, "failed": {"barrier for electrons": "an error in a change of 1.63 eV, against a bar of 0.50 and 1.60 for predicting no change"}}, "known_limit": "Against 12 measured cases on GaN and SiC, ten of this method's conduction edges were within about 0.8 eV, as often high as low. MgO's was about 3 eV too low, and that of an oxide of Al and Ti 1.5 eV too high. So a change in the barrier for electrons between insulators was no better than predicting none.", "caveats": ["By our own rule, a cell is partly crystallised if its cations' strongest Bragg peak is over half a perfect crystal's. Glassy ones have 0.15 to 0.4 of it, and some lie between.", "The hybrid's gaps of these glasses can miss those of real films by about 2 eV either way. Silica's is 9.9 eV against a measured 8.9 (Afanas'ev and Stesmans, 2000), and MgO's barriers on GaN are 2.3 eV for holes and 0.1 for electrons, against a measured 1.2 and 2.8 (Supardan and colleagues, 2019)."], "quench_ps": 13.8, "partly_crystallised": false, "strongest_bragg_peak_of_the_cations": 0.302, "barriers_ev": {"electrons": 0.547, "holes": 1.548}, "r2scan_gap_at_one_k_point_ev": 1.175, "largest_force_left_ev_angstrom": 0.432, "structure_from_learned_potential": {"lattice_angstrom": [[9.228, 5.328, 0.0], [-9.228, 5.328, 0.0], [0.0, 0.0, 50.189]], "sites_fractional": [["Si", 0.0002, 0.5036, 0.5476], ["Si", 0.164, 0.8318, 0.5463], ["Si", 0.0038, 0.0033, 0.5473], ["Si", 0.1781, 0.3429, 0.5496], ["Si", 0.3322, 0.6657, 0.5452], ["Si", 0.3305, 0.1647, 0.5468], ["Si", 0.499, 0.4974, 0.5445], ["Si", 0.666, 0.8314, 0.546], ["Si", 0.4971, 0.9983, 0.5447], ["Si", 0.6652, 0.3363, 0.5474], ["Si", 0.8333, 0.6658, 0.5471], ["Si", 0.83, 0.163, 0.5484], ["C", 0.1656, 0.6668, 0.5332], ["C", 0.3311, 0.9985, 0.5335], ["C", 0.1678, 0.1708, 0.5342], ["C", 0.3358, 0.5021, 0.5324], ["C", 0.5004, 0.8336, 0.5328], ["C", 0.498, 0.33, 0.5333], ["C", 0.6675, 0.6662, 0.5335], ["C", 0.8343, 0.0002, 0.5344], ["C", 0.6666, 0.1682, 0.5345], ["C", 0.8329, 0.4997, 0.5337], ["C", 0.9985, 0.8338, 0.5338], ["C", 0.0008, 0.3331, 0.5368], ["Si", 0.166, 0.6665, 0.496], ["Si", 0.3325, 0.9996, 0.496], ["Si", 0.1669, 0.168, 0.4967], ["Si", 0.3332, 0.4997, 0.4957], ["Si", 0.5, 0.8331, 0.4957], ["Si", 0.4993, 0.3323, 0.496], ["Si", 0.6671, 0.6668, 0.496], ["Si", 0.8339, 0.0004, 0.4965], ["Si", 0.6672, 0.1675, 0.4965], ["Si", 0.8333, 0.4999, 0.4964], ["Si", 0.9995, 0.8333, 0.4963], ["Si", 0.0003, 0.333, 0.4975], ["C", 0.1667, 0.5, 0.4834], ["C", 0.3333, 0.8333, 0.4834], ["C", 0.1667, 1.0, 0.4834], ["C", 0.3333, 0.3333, 0.4834], ["C", 0.5, 0.6667, 0.4834], ["C", 0.5, 0.1667, 0.4834], ["C", 0.6667, 0.5, 0.4834], ["C", 0.8333, 0.8333, 0.4834], ["C", 0.6667, 1.0, 0.4834], ["C", 0.8333, 0.3333, 0.4834], ["C", 0.0, 0.6667, 0.4834], ["C", 0.0, 0.1667, 0.4834], ["Si", 0.1667, 0.5, 0.4457], ["Si", 0.3333, 0.8333, 0.4457], ["Si", 0.1667, 1.0, 0.4457], ["Si", 0.3333, 0.3333, 0.4457], ["Si", 0.5, 0.6667, 0.4457], ["Si", 0.5, 0.1667, 0.4457], ["Si", 0.6667, 0.5, 0.4457], ["Si", 0.8333, 0.8333, 0.4457], ["Si", 0.6667, 1.0, 0.4457], ["Si", 0.8333, 0.3333, 0.4457], ["Si", 0.0, 0.6667, 0.4457], ["Si", 0.0, 0.1667, 0.4457], ["C", 0.1667, 0.6667, 0.4331], ["C", 0.3333, 0.0, 0.4331], ["C", 0.1667, 0.1667, 0.4331], ["C", 0.3333, 0.5, 0.4331], ["C", 0.5, 0.8333, 0.4331], ["C", 0.5, 0.3333, 0.4331], ["C", 0.6667, 0.6667, 0.4331], ["C", 0.8333, 0.0, 0.4331], ["C", 0.6667, 0.1667, 0.4331], ["C", 0.8333, 0.5, 0.4331], ["C", 0.0, 0.8333, 0.4331], ["C", 0.0, 0.3333, 0.4331], ["Si", 0.1667, 0.6667, 0.3955], ["Si", 0.3333, 0.0, 0.3955], ["Si", 0.1667, 0.1667, 0.3955], ["Si", 0.3333, 0.5, 0.3955], ["Si", 0.5, 0.8333, 0.3955], ["Si", 0.5, 0.3333, 0.3955], ["Si", 0.6667, 0.6667, 0.3955], ["Si", 0.8333, 0.0, 0.3955], ["Si", 0.6667, 0.1667, 0.3955], ["Si", 0.8333, 0.5, 0.3955], ["Si", 0.0, 0.8333, 0.3955], ["Si", 0.0, 0.3333, 0.3955], ["C", 1.0, 0.5, 0.3831], ["C", 0.1667, 0.8333, 0.3831], ["C", 0.0, 0.0, 0.3831], ["C", 0.1667, 0.3333, 0.3831], ["C", 0.3333, 0.6667, 0.3831], ["C", 0.3333, 0.1667, 0.3831], ["C", 0.5, 0.5, 0.3831], ["C", 0.6667, 0.8333, 0.3831], ["C", 0.5, 1.0, 0.3831], ["C", 0.6667, 0.3333, 0.3831], ["C", 0.8333, 0.6667, 0.3831], ["C", 0.8333, 0.1667, 0.3831], ["Si", 1.0, 0.5, 0.3453], ["Si", 0.1667, 0.8333, 0.3453], ["Si", 0.0, 0.0, 0.3453], ["Si", 0.1667, 0.3333, 0.3453], ["Si", 0.3333, 0.6667, 0.3453], ["Si", 0.3333, 0.1667, 0.3453], ["Si", 0.5, 0.5, 0.3453], ["Si", 0.6667, 0.8333, 0.3453], ["Si", 0.5, 1.0, 0.3453], ["Si", 0.6667, 0.3333, 0.3453], ["Si", 0.8333, 0.6667, 0.3453], ["Si", 0.8333, 0.1667, 0.3453], ["C", 0.1667, 0.6667, 0.3328], ["C", 0.3333, 0.0, 0.3328], ["C", 0.1667, 0.1667, 0.3328], ["C", 0.3333, 0.5, 0.3328], ["C", 0.5, 0.8333, 0.3328], ["C", 0.5, 0.3333, 0.3328], ["C", 0.6667, 0.6667, 0.3328], ["C", 0.8333, 0.0, 0.3328], ["C", 0.6667, 0.1667, 0.3328], ["C", 0.8333, 0.5, 0.3328], ["C", 0.0, 0.8333, 0.3328], ["C", 0.0, 0.3333, 0.3328], ["H", 0.1667, 0.6667, 0.3115], ["H", 0.3333, 0.0, 0.3115], ["H", 0.1667, 0.1667, 0.3115], ["H", 0.3333, 0.5, 0.3115], ["H", 0.5, 0.8333, 0.3115], ["H", 0.5, 0.3333, 0.3115], ["H", 0.6667, 0.6667, 0.3115], ["H", 0.8333, 0.0, 0.3115], ["H", 0.6667, 0.1667, 0.3115], ["H", 0.8333, 0.5, 0.3115], ["H", 0.0, 0.8333, 0.3115], ["H", 0.0, 0.3333, 0.3115], ["Si", 0.0011, 0.5022, 0.9998], ["Si", 0.1678, 0.837, 0.0014], ["Si", 0.9981, 0.0007, 1.0], ["Si", 0.1611, 0.3341, 0.9973], ["Si", 0.3373, 0.6718, 0.9989], ["Si", 0.3324, 0.1687, 0.0004], ["Si", 0.499, 0.5003, 0.0003], ["Si", 0.6648, 0.8357, 0.0002], ["Si", 0.4988, 0.0045, 0.0016], ["Si", 0.6638, 0.3343, 0.0005], ["Si", 0.8326, 0.6731, 0.9995], ["Si", 0.8294, 0.168, 0.0013], ["C", 0.1685, 0.6686, 0.0122], ["C", 0.3328, 0.0037, 0.0138], ["C", 0.165, 0.17, 0.0115], ["C", 0.3301, 0.5002, 0.011], ["C", 0.4998, 0.8368, 0.0129], ["C", 0.4986, 0.3346, 0.0132], ["C", 0.6643, 0.6681, 0.0127], ["C", 0.8321, 0.0014, 0.0128], ["C", 0.6652, 0.1699, 0.0138], ["C", 0.8329, 0.5036, 0.0113], ["C", 0.9996, 0.8354, 0.013], ["C", 0.9988, 0.3346, 0.0124], ["Si", 0.1673, 0.6668, 0.0499], ["Si", 0.3333, 0.0009, 0.0507], ["Si", 0.1663, 0.1677, 0.0496], ["Si", 0.3322, 0.4997, 0.0494], ["Si", 0.4999, 0.8336, 0.0502], ["Si", 0.4997, 0.3334, 0.0503], ["Si", 0.6662, 0.6668, 0.0501], ["Si", 0.8331, 0.0001, 0.0502], ["Si", 0.6664, 0.1673, 0.0507], ["Si", 0.8333, 0.5008, 0.0496], ["Si", 0.9998, 0.8337, 0.0502], ["Si", 0.0004, 0.3336, 0.0499], ["C", 0.1667, 0.5, 0.0626], ["C", 0.3333, 0.8333, 0.0626], ["C", 0.1667, 1.0, 0.0626], ["C", 0.3333, 0.3333, 0.0626], ["C", 0.5, 0.6667, 0.0626], ["C", 0.5, 0.1667, 0.0626], ["C", 0.6667, 0.5, 0.0626], ["C", 0.8333, 0.8333, 0.0626], ["C", 0.6667, 1.0, 0.0626], ["C", 0.8333, 0.3333, 0.0626], ["C", 0.0, 0.6667, 0.0626], ["C", 0.0, 0.1667, 0.0626], ["Si", 0.1667, 0.5, 0.1003], ["Si", 0.3333, 0.8333, 0.1003], ["Si", 0.1667, 1.0, 0.1003], ["Si", 0.3333, 0.3333, 0.1003], ["Si", 0.5, 0.6667, 0.1003], ["Si", 0.5, 0.1667, 0.1003], ["Si", 0.6667, 0.5, 0.1003], ["Si", 0.8333, 0.8333, 0.1003], ["Si", 0.6667, 1.0, 0.1003], ["Si", 0.8333, 0.3333, 0.1003], ["Si", 0.0, 0.6667, 0.1003], ["Si", 0.0, 0.1667, 0.1003], ["C", 0.1667, 0.6667, 0.1129], ["C", 0.3333, 0.0, 0.1129], ["C", 0.1667, 0.1667, 0.1129], ["C", 0.3333, 0.5, 0.1129], ["C", 0.5, 0.8333, 0.1129], ["C", 0.5, 0.3333, 0.1129], ["C", 0.6667, 0.6667, 0.1129], ["C", 0.8333, 0.0, 0.1129], ["C", 0.6667, 0.1667, 0.1129], ["C", 0.8333, 0.5, 0.1129], ["C", 0.0, 0.8333, 0.1129], ["C", 0.0, 0.3333, 0.1129], ["Si", 0.1667, 0.6667, 0.1505], ["Si", 0.3333, 0.0, 0.1505], ["Si", 0.1667, 0.1667, 0.1505], ["Si", 0.3333, 0.5, 0.1505], ["Si", 0.5, 0.8333, 0.1505], ["Si", 0.5, 0.3333, 0.1505], ["Si", 0.6667, 0.6667, 0.1505], ["Si", 0.8333, 0.0, 0.1505], ["Si", 0.6667, 0.1667, 0.1505], ["Si", 0.8333, 0.5, 0.1505], ["Si", 0.0, 0.8333, 0.1505], ["Si", 0.0, 0.3333, 0.1505], ["C", 1.0, 0.5, 0.1629], ["C", 0.1667, 0.8333, 0.1629], ["C", 0.0, 0.0, 0.1629], ["C", 0.1667, 0.3333, 0.1629], ["C", 0.3333, 0.6667, 0.1629], ["C", 0.3333, 0.1667, 0.1629], ["C", 0.5, 0.5, 0.1629], ["C", 0.6667, 0.8333, 0.1629], ["C", 0.5, 1.0, 0.1629], ["C", 0.6667, 0.3333, 0.1629], ["C", 0.8333, 0.6667, 0.1629], ["C", 0.8333, 0.1667, 0.1629], ["Si", 1.0, 0.5, 0.2007], ["Si", 0.1667, 0.8333, 0.2007], ["Si", 0.0, 0.0, 0.2007], ["Si", 0.1667, 0.3333, 0.2007], ["Si", 0.3333, 0.6667, 0.2007], ["Si", 0.3333, 0.1667, 0.2007], ["Si", 0.5, 0.5, 0.2007], ["Si", 0.6667, 0.8333, 0.2007], ["Si", 0.5, 1.0, 0.2007], ["Si", 0.6667, 0.3333, 0.2007], ["Si", 0.8333, 0.6667, 0.2007], ["Si", 0.8333, 0.1667, 0.2007], ["C", 0.1667, 0.6667, 0.2132], ["C", 0.3333, 0.0, 0.2132], ["C", 0.1667, 0.1667, 0.2132], ["C", 0.3333, 0.5, 0.2132], ["C", 0.5, 0.8333, 0.2132], ["C", 0.5, 0.3333, 0.2132], ["C", 0.6667, 0.6667, 0.2132], ["C", 0.8333, 0.0, 0.2132], ["C", 0.6667, 0.1667, 0.2132], ["C", 0.8333, 0.5, 0.2132], ["C", 0.0, 0.8333, 0.2132], ["C", 0.0, 0.3333, 0.2132], ["H", 0.1667, 0.6667, 0.2346], ["H", 0.3333, 0.0, 0.2346], ["H", 0.1667, 0.1667, 0.2346], ["H", 0.3333, 0.5, 0.2346], ["H", 0.5, 0.8333, 0.2346], ["H", 0.5, 0.3333, 0.2346], ["H", 0.6667, 0.6667, 0.2346], ["H", 0.8333, 0.0, 0.2346], ["H", 0.6667, 0.1667, 0.2346], ["H", 0.8333, 0.5, 0.2346], ["H", 0.0, 0.8333, 0.2346], ["H", 0.0, 0.3333, 0.2346], ["O", 0.5881, 0.0274, 0.631], ["O", 0.894, 0.0199, 0.9235], ["O", 0.5997, 0.6187, 0.6172], ["Nb", 0.6293, 0.974, 0.5991], ["O", 0.9962, 0.2318, 0.8556], ["O", 0.5258, 0.3564, 0.6316], ["O", 0.3307, 0.6602, 0.5771], ["O", 0.5021, 0.486, 0.9677], ["O", 0.8364, 0.543, 0.6244], ["O", 0.3488, 0.3139, 0.9172], ["O", 0.6966, 0.5393, 0.7779], ["Nb", 0.3996, 0.5625, 0.6023], ["O", 0.3172, 0.4565, 0.6309], ["O", 0.6686, 0.3072, 0.7612], ["Nb", 0.4602, 0.3883, 0.8806], ["O", 0.878, 0.7575, 0.9134], ["In", 0.5619, 0.1067, 0.6831], ["Nb", 0.0273, 0.4216, 0.9338], ["O", 0.3167, 0.1458, 0.579], ["O", 0.0237, 0.8419, 0.6199], ["O", 0.0844, 0.4939, 0.8248], ["O", 0.1645, 0.6877, 0.628], ["Nb", 0.8245, 0.8362, 0.9416], ["O", 0.0542, 0.0495, 0.8815], ["O", 0.3753, 0.8664, 0.6706], ["Nb", 0.1685, 0.0232, 0.6054], ["O", 0.22, 0.3772, 0.5805], ["O", 0.9888, 0.399, 0.773], ["O", 0.2179, 0.7642, 0.8418], ["Nb", 0.672, 0.1619, 0.9427], ["O", 0.0133, 0.502, 0.9677], ["O", 0.3799, 0.6497, 0.9108], ["Nb", 0.5352, 0.3842, 0.7641], ["O", 0.648, 0.3221, 0.9678], ["O", 0.4005, 0.2178, 0.787], ["Nb", 0.6589, 0.4911, 0.6065], ["O", 0.1819, 0.0181, 0.8308], ["O", 0.4703, 0.7709, 0.6179], ["Nb", 0.1585, 0.687, 0.8074], ["O", 0.4942, 0.0877, 0.8289], ["In", 0.1225, 0.1659, 0.9355], ["O", 0.5852, 0.5855, 0.8715], ["O", 0.0211, 0.0112, 0.5796], ["O", 0.5, 0.1669, 0.9285], ["O", 0.1109, 0.5729, 0.9131], ["O", 0.6573, 0.8317, 0.5785], ["Nb", 0.7693, 0.7453, 0.8815], ["O", 0.7647, 0.9157, 0.8749], ["O", 0.9121, 0.5662, 0.738], ["O", 0.5034, 0.4919, 0.577], ["O", 0.5669, 0.3116, 0.8704], ["O", 0.7953, 0.1308, 0.5809], ["Nb", 0.3082, 0.9844, 0.9424], ["O", 0.8311, 0.6988, 0.9676], ["O", 0.7466, 0.1512, 0.8827], ["Nb", 0.4828, 0.7792, 0.9354], ["O", 0.3833, 0.4458, 0.7641], ["O", 0.447, 0.8737, 0.8757], ["O", 0.1847, 0.3348, 0.8047], ["O", 0.2732, 0.8837, 0.7908], ["Nb", 0.3586, 0.8515, 0.6359], ["Nb", 0.1412, 0.952, 0.8676], ["Nb", 0.2667, 0.7205, 0.881], ["O", 0.3326, 0.3833, 0.6835], ["O", 0.8262, 0.3302, 0.9265], ["O", 0.6461, 0.7542, 0.922], ["O", 0.8303, 0.6546, 0.5795], ["O", 0.188, 0.1545, 0.6323], ["O", 0.3608, 0.6836, 0.9666], ["Nb", 0.3536, 0.2878, 0.6536], ["O", 0.1423, 0.3289, 0.9642], ["In", 0.537, 0.0971, 0.8691], ["O", 0.4609, 0.6407, 0.7181], ["Nb", 0.5093, 0.3585, 0.9413], ["O", 0.1751, 0.3951, 0.735], ["O", 0.9877, 0.9958, 0.9676], ["Nb", 0.8531, 0.4799, 0.7675], ["O", 0.185, 0.8543, 0.9694], ["O", 0.5096, 0.3884, 0.7273], ["O", 0.8089, 0.1688, 0.9691], ["O", 0.2638, 0.6262, 0.7834], ["Nb", 0.1812, 0.4343, 0.7719], ["Nb", 0.8945, 0.1121, 0.8858], ["O", 0.3447, 0.8545, 0.9249], ["O", 0.1519, 0.8307, 0.5787], ["Nb", 0.3703, 0.4572, 0.7206], ["O", 0.3275, 0.0705, 0.8785], ["O", 0.6235, 0.9914, 0.9267], ["O", 0.3147, 0.3447, 0.8565], ["O", 0.6589, 0.3513, 0.5795], ["O", 0.388, 0.1668, 0.6721], ["O", 0.4964, 0.9901, 0.5778], ["O", 0.2446, 0.5486, 0.8649], ["O", 0.6264, 0.4719, 0.9166], ["O", 0.0441, 0.2795, 0.9119], ["O", 0.1716, 0.0059, 0.926], ["Nb", 0.3411, 0.0571, 0.8086], ["Nb", 0.012, 0.6692, 0.606], ["O", 0.6638, 0.8355, 0.9677], ["O", 0.9098, 0.7734, 0.8591], ["O", 0.3344, 0.169, 0.9676], ["O", 0.498, 0.0153, 0.9691], ["O", 0.1361, 0.7908, 0.8866], ["Nb", 0.1583, 0.386, 0.84], ["O", 0.0046, 0.5297, 0.5796], ["O", 0.978, 0.6365, 0.7961], ["O", 0.3127, 0.9889, 0.6231]]}, "structure_after_r2scan": {"lattice_angstrom": [[9.228, 5.328, 0.0], [-9.228, 5.328, 0.0], [0.0, 0.0, 50.189]], "sites_fractional": [["Si", 0.9999, 0.5019, 0.5465], ["Si", 0.165, 0.8304, 0.546], ["Si", 0.0039, 0.0015, 0.5466], ["Si", 0.1778, 0.3417, 0.5487], ["Si", 0.3334, 0.6655, 0.5447], ["Si", 0.3317, 0.1625, 0.5463], ["Si", 0.4986, 0.4956, 0.5433], ["Si", 0.6665, 0.8321, 0.5458], ["Si", 0.4989, 0.9985, 0.5446], ["Si", 0.6651, 0.3351, 0.5462], ["Si", 0.8334, 0.6647, 0.5464], ["Si", 0.8309, 0.1633, 0.5473], ["C", 0.1664, 0.6659, 0.5333], ["C", 0.3321, 0.997, 0.5335], ["C", 0.1684, 0.1697, 0.5344], ["C", 0.3355, 0.5014, 0.5321], ["C", 0.5009, 0.8333, 0.5329], ["C", 0.4976, 0.3283, 0.5328], ["C", 0.6676, 0.666, 0.5337], ["C", 0.8354, 0.9997, 0.5344], ["C", 0.6672, 0.1678, 0.5342], ["C", 0.833, 0.499, 0.5333], ["C", 0.9994, 0.8329, 0.5338], ["C", 0.0015, 0.3325, 0.5365], ["Si", 0.1664, 0.6666, 0.4958], ["Si", 0.3328, 0.9992, 0.4958], ["Si", 0.1671, 0.1678, 0.4964], ["Si", 0.3332, 0.4998, 0.4954], ["Si", 0.5, 0.8331, 0.4956], ["Si", 0.4991, 0.3317, 0.4955], ["Si", 0.6672, 0.667, 0.4958], ["Si", 0.8341, 0.0001, 0.4962], ["Si", 0.6671, 0.1673, 0.4961], ["Si", 0.8333, 0.4998, 0.4959], ["Si", 0.9997, 0.8331, 0.4961], ["Si", 0.0004, 0.3329, 0.497], ["C", 0.1667, 0.5, 0.4834], ["C", 0.3333, 0.8333, 0.4834], ["C", 0.1667, 1.0, 0.4834], ["C", 0.3333, 0.3333, 0.4834], ["C", 0.5, 0.6667, 0.4834], ["C", 0.5, 0.1667, 0.4834], ["C", 0.6667, 0.5, 0.4834], ["C", 0.8333, 0.8333, 0.4834], ["C", 0.6667, 1.0, 0.4834], ["C", 0.8333, 0.3333, 0.4834], ["C", 0.0, 0.6667, 0.4834], ["C", 0.0, 0.1667, 0.4834], ["Si", 0.1667, 0.5, 0.4457], ["Si", 0.3333, 0.8333, 0.4457], ["Si", 0.1667, 1.0, 0.4457], ["Si", 0.3333, 0.3333, 0.4457], ["Si", 0.5, 0.6667, 0.4457], ["Si", 0.5, 0.1667, 0.4457], ["Si", 0.6667, 0.5, 0.4457], ["Si", 0.8333, 0.8333, 0.4457], ["Si", 0.6667, 1.0, 0.4457], ["Si", 0.8333, 0.3333, 0.4457], ["Si", 0.0, 0.6667, 0.4457], ["Si", 0.0, 0.1667, 0.4457], ["C", 0.1667, 0.6667, 0.4331], ["C", 0.3333, 0.0, 0.4331], ["C", 0.1667, 0.1667, 0.4331], ["C", 0.3333, 0.5, 0.4331], ["C", 0.5, 0.8333, 0.4331], ["C", 0.5, 0.3333, 0.4331], ["C", 0.6667, 0.6667, 0.4331], ["C", 0.8333, 0.0, 0.4331], ["C", 0.6667, 0.1667, 0.4331], ["C", 0.8333, 0.5, 0.4331], ["C", 0.0, 0.8333, 0.4331], ["C", 0.0, 0.3333, 0.4331], ["Si", 0.1667, 0.6667, 0.3955], ["Si", 0.3333, 0.0, 0.3955], ["Si", 0.1667, 0.1667, 0.3955], ["Si", 0.3333, 0.5, 0.3955], ["Si", 0.5, 0.8333, 0.3955], ["Si", 0.5, 0.3333, 0.3955], ["Si", 0.6667, 0.6667, 0.3955], ["Si", 0.8333, 0.0, 0.3955], ["Si", 0.6667, 0.1667, 0.3955], ["Si", 0.8333, 0.5, 0.3955], ["Si", 0.0, 0.8333, 0.3955], ["Si", 0.0, 0.3333, 0.3955], ["C", 1.0, 0.5, 0.3831], ["C", 0.1667, 0.8333, 0.3831], ["C", 0.0, 0.0, 0.3831], ["C", 0.1667, 0.3333, 0.3831], ["C", 0.3333, 0.6667, 0.3831], ["C", 0.3333, 0.1667, 0.3831], ["C", 0.5, 0.5, 0.3831], ["C", 0.6667, 0.8333, 0.3831], ["C", 0.5, 1.0, 0.3831], ["C", 0.6667, 0.3333, 0.3831], ["C", 0.8333, 0.6667, 0.3831], ["C", 0.8333, 0.1667, 0.3831], ["Si", 1.0, 0.5, 0.3453], ["Si", 0.1667, 0.8333, 0.3453], ["Si", 0.0, 0.0, 0.3453], ["Si", 0.1667, 0.3333, 0.3453], ["Si", 0.3333, 0.6667, 0.3453], ["Si", 0.3333, 0.1667, 0.3453], ["Si", 0.5, 0.5, 0.3453], ["Si", 0.6667, 0.8333, 0.3453], ["Si", 0.5, 1.0, 0.3453], ["Si", 0.6667, 0.3333, 0.3453], ["Si", 0.8333, 0.6667, 0.3453], ["Si", 0.8333, 0.1667, 0.3453], ["C", 0.1667, 0.6667, 0.3328], ["C", 0.3333, 0.0, 0.3328], ["C", 0.1667, 0.1667, 0.3328], ["C", 0.3333, 0.5, 0.3328], ["C", 0.5, 0.8333, 0.3328], ["C", 0.5, 0.3333, 0.3328], ["C", 0.6667, 0.6667, 0.3328], ["C", 0.8333, 0.0, 0.3328], ["C", 0.6667, 0.1667, 0.3328], ["C", 0.8333, 0.5, 0.3328], ["C", 0.0, 0.8333, 0.3328], ["C", 0.0, 0.3333, 0.3328], ["H", 0.1667, 0.6667, 0.3115], ["H", 0.3333, 0.0, 0.3115], ["H", 0.1667, 0.1667, 0.3115], ["H", 0.3333, 0.5, 0.3115], ["H", 0.5, 0.8333, 0.3115], ["H", 0.5, 0.3333, 0.3115], ["H", 0.6667, 0.6667, 0.3115], ["H", 0.8333, 0.0, 0.3115], ["H", 0.6667, 0.1667, 0.3115], ["H", 0.8333, 0.5, 0.3115], ["H", 0.0, 0.8333, 0.3115], ["H", 0.0, 0.3333, 0.3115], ["Si", 0.0006, 0.4989, 0.9999], ["Si", 0.1682, 0.8344, 0.0008], ["Si", 0.9981, 0.9979, 0.9993], ["Si", 0.1617, 0.3322, 0.9978], ["Si", 0.338, 0.6696, 0.9996], ["Si", 0.3323, 0.1662, 0.0], ["Si", 0.4994, 0.4981, 0.0002], ["Si", 0.6658, 0.8337, 0.0003], ["Si", 0.4991, 0.0007, 0.0014], ["Si", 0.6647, 0.3315, 0.0005], ["Si", 0.8331, 0.67, 0.9992], ["Si", 0.8306, 0.166, 0.0011], ["C", 0.1682, 0.6665, 0.0119], ["C", 0.3331, 0.0015, 0.0133], ["C", 0.165, 0.1672, 0.0112], ["C", 0.331, 0.4982, 0.0112], ["C", 0.5009, 0.8349, 0.0131], ["C", 0.4989, 0.3322, 0.0128], ["C", 0.6651, 0.666, 0.0124], ["C", 0.8333, 0.9998, 0.0125], ["C", 0.6656, 0.167, 0.0135], ["C", 0.833, 0.5012, 0.0113], ["C", 0.0003, 0.8334, 0.0125], ["C", 0.999, 0.3323, 0.0126], ["Si", 0.1671, 0.6665, 0.0498], ["Si", 0.3333, 0.0005, 0.0504], ["Si", 0.1661, 0.1669, 0.0495], ["Si", 0.3324, 0.4992, 0.0495], ["Si", 0.5002, 0.8335, 0.0503], ["Si", 0.4997, 0.3329, 0.0502], ["Si", 0.6663, 0.6664, 0.05], ["Si", 0.8334, 0.9998, 0.0501], ["Si", 0.6664, 0.1667, 0.0506], ["Si", 0.8332, 0.5004, 0.0496], ["Si", 0.9999, 0.8333, 0.05], ["Si", 0.0002, 0.333, 0.05], ["C", 0.1667, 0.5, 0.0626], ["C", 0.3333, 0.8333, 0.0626], ["C", 0.1667, 1.0, 0.0626], ["C", 0.3333, 0.3333, 0.0626], ["C", 0.5, 0.6667, 0.0626], ["C", 0.5, 0.1667, 0.0626], ["C", 0.6667, 0.5, 0.0626], ["C", 0.8333, 0.8333, 0.0626], ["C", 0.6667, 1.0, 0.0626], ["C", 0.8333, 0.3333, 0.0626], ["C", 0.0, 0.6667, 0.0626], ["C", 0.0, 0.1667, 0.0626], ["Si", 0.1667, 0.5, 0.1003], ["Si", 0.3333, 0.8333, 0.1003], ["Si", 0.1667, 1.0, 0.1003], ["Si", 0.3333, 0.3333, 0.1003], ["Si", 0.5, 0.6667, 0.1003], ["Si", 0.5, 0.1667, 0.1003], ["Si", 0.6667, 0.5, 0.1003], ["Si", 0.8333, 0.8333, 0.1003], ["Si", 0.6667, 1.0, 0.1003], ["Si", 0.8333, 0.3333, 0.1003], ["Si", 0.0, 0.6667, 0.1003], ["Si", 0.0, 0.1667, 0.1003], ["C", 0.1667, 0.6667, 0.1129], ["C", 0.3333, 0.0, 0.1129], ["C", 0.1667, 0.1667, 0.1129], ["C", 0.3333, 0.5, 0.1129], ["C", 0.5, 0.8333, 0.1129], ["C", 0.5, 0.3333, 0.1129], ["C", 0.6667, 0.6667, 0.1129], ["C", 0.8333, 0.0, 0.1129], ["C", 0.6667, 0.1667, 0.1129], ["C", 0.8333, 0.5, 0.1129], ["C", 0.0, 0.8333, 0.1129], ["C", 0.0, 0.3333, 0.1129], ["Si", 0.1667, 0.6667, 0.1505], ["Si", 0.3333, 0.0, 0.1505], ["Si", 0.1667, 0.1667, 0.1505], ["Si", 0.3333, 0.5, 0.1505], ["Si", 0.5, 0.8333, 0.1505], ["Si", 0.5, 0.3333, 0.1505], ["Si", 0.6667, 0.6667, 0.1505], ["Si", 0.8333, 0.0, 0.1505], ["Si", 0.6667, 0.1667, 0.1505], ["Si", 0.8333, 0.5, 0.1505], ["Si", 0.0, 0.8333, 0.1505], ["Si", 0.0, 0.3333, 0.1505], ["C", 1.0, 0.5, 0.1629], ["C", 0.1667, 0.8333, 0.1629], ["C", 0.0, 0.0, 0.1629], ["C", 0.1667, 0.3333, 0.1629], ["C", 0.3333, 0.6667, 0.1629], ["C", 0.3333, 0.1667, 0.1629], ["C", 0.5, 0.5, 0.1629], ["C", 0.6667, 0.8333, 0.1629], ["C", 0.5, 1.0, 0.1629], ["C", 0.6667, 0.3333, 0.1629], ["C", 0.8333, 0.6667, 0.1629], ["C", 0.8333, 0.1667, 0.1629], ["Si", 1.0, 0.5, 0.2007], ["Si", 0.1667, 0.8333, 0.2007], ["Si", 0.0, 0.0, 0.2007], ["Si", 0.1667, 0.3333, 0.2007], ["Si", 0.3333, 0.6667, 0.2007], ["Si", 0.3333, 0.1667, 0.2007], ["Si", 0.5, 0.5, 0.2007], ["Si", 0.6667, 0.8333, 0.2007], ["Si", 0.5, 1.0, 0.2007], ["Si", 0.6667, 0.3333, 0.2007], ["Si", 0.8333, 0.6667, 0.2007], ["Si", 0.8333, 0.1667, 0.2007], ["C", 0.1667, 0.6667, 0.2132], ["C", 0.3333, 0.0, 0.2132], ["C", 0.1667, 0.1667, 0.2132], ["C", 0.3333, 0.5, 0.2132], ["C", 0.5, 0.8333, 0.2132], ["C", 0.5, 0.3333, 0.2132], ["C", 0.6667, 0.6667, 0.2132], ["C", 0.8333, 0.0, 0.2132], ["C", 0.6667, 0.1667, 0.2132], ["C", 0.8333, 0.5, 0.2132], ["C", 0.0, 0.8333, 0.2132], ["C", 0.0, 0.3333, 0.2132], ["H", 0.1667, 0.6667, 0.2346], ["H", 0.3333, 0.0, 0.2346], ["H", 0.1667, 0.1667, 0.2346], ["H", 0.3333, 0.5, 0.2346], ["H", 0.5, 0.8333, 0.2346], ["H", 0.5, 0.3333, 0.2346], ["H", 0.6667, 0.6667, 0.2346], ["H", 0.8333, 0.0, 0.2346], ["H", 0.6667, 0.1667, 0.2346], ["H", 0.8333, 0.5, 0.2346], ["H", 0.0, 0.8333, 0.2346], ["H", 0.0, 0.3333, 0.2346], ["O", 0.6465, 0.0644, 0.6322], ["O", 0.9057, 0.006, 0.9198], ["O", 0.5877, 0.6149, 0.6151], ["Nb", 0.6399, 0.9826, 0.5991], ["O", 0.0349, 0.2315, 0.8555], ["O", 0.5086, 0.3451, 0.6276], ["O", 0.334, 0.659, 0.577], ["O", 0.5021, 0.4831, 0.9675], ["O", 0.8208, 0.5279, 0.6239], ["O", 0.3636, 0.3106, 0.9162], ["O", 0.7132, 0.51, 0.7735], ["Nb", 0.3909, 0.5498, 0.601], ["O", 0.3137, 0.4471, 0.6315], ["O", 0.6831, 0.2815, 0.7546], ["Nb", 0.5048, 0.3992, 0.882], ["O", 0.8942, 0.7505, 0.9115], ["In", 0.5081, 0.0849, 0.6578], ["Nb", 0.0283, 0.4025, 0.9354], ["O", 0.3169, 0.1376, 0.5788], ["O", 0.0277, 0.8315, 0.6203], ["O", 0.1604, 0.524, 0.821], ["O", 0.1317, 0.6426, 0.6283], ["Nb", 0.8329, 0.8234, 0.9397], ["O", 0.0435, 0.9927, 0.8765], ["O", 0.3879, 0.8645, 0.6685], ["Nb", 0.1653, 0.0077, 0.6033], ["O", 0.2196, 0.3762, 0.5802], ["O", 0.9932, 0.3685, 0.7741], ["O", 0.2223, 0.819, 0.8302], ["Nb", 0.6766, 0.1583, 0.9424], ["O", 0.0071, 0.4899, 0.9677], ["O", 0.3951, 0.6366, 0.9148], ["Nb", 0.5479, 0.3512, 0.761], ["O", 0.65, 0.3154, 0.9676], ["O", 0.4264, 0.1938, 0.7844], ["Nb", 0.6452, 0.4798, 0.6051], ["O", 0.2178, 0.0479, 0.8277], ["O", 0.4639, 0.7738, 0.6184], ["Nb", 0.1798, 0.6881, 0.8013], ["O", 0.5146, 0.0649, 0.8263], ["In", 0.1304, 0.1586, 0.9368], ["O", 0.6431, 0.5896, 0.8718], ["O", 0.023, 0.0057, 0.5796], ["O", 0.5021, 0.1585, 0.9286], ["O", 0.1201, 0.5601, 0.9166], ["O", 0.6605, 0.8389, 0.5786], ["Nb", 0.828, 0.7626, 0.8759], ["O", 0.7803, 0.9075, 0.8682], ["O", 0.9337, 0.5285, 0.733], ["O", 0.496, 0.4836, 0.5759], ["O", 0.5798, 0.2935, 0.8711], ["O", 0.7989, 0.1338, 0.5801], ["Nb", 0.3141, 0.9757, 0.9418], ["O", 0.8321, 0.6903, 0.967], ["O", 0.7665, 0.1355, 0.8797], ["Nb", 0.4989, 0.7792, 0.9383], ["O", 0.4036, 0.4284, 0.7623], ["O", 0.4545, 0.849, 0.8739], ["O", 0.2143, 0.3296, 0.8057], ["O", 0.3028, 0.8762, 0.7824], ["Nb", 0.3199, 0.7977, 0.6354], ["Nb", 0.1649, 0.9299, 0.86], ["Nb", 0.2874, 0.7024, 0.8876], ["O", 0.2916, 0.3422, 0.6833], ["O", 0.8284, 0.315, 0.9245], ["O", 0.6549, 0.7475, 0.9231], ["O", 0.8308, 0.6538, 0.5792], ["O", 0.1869, 0.1325, 0.6318], ["O", 0.3645, 0.6827, 0.9674], ["Nb", 0.335, 0.2886, 0.6527], ["O", 0.1442, 0.3251, 0.9645], ["In", 0.551, 0.0742, 0.867], ["O", 0.4658, 0.6074, 0.714], ["Nb", 0.5101, 0.3521, 0.9422], ["O", 0.1777, 0.368, 0.7365], ["O", 0.9905, 0.9907, 0.9666], ["Nb", 0.8675, 0.4518, 0.7633], ["O", 0.1862, 0.8498, 0.9686], ["O", 0.5012, 0.3477, 0.724], ["O", 0.815, 0.167, 0.9686], ["O", 0.276, 0.6163, 0.7744], ["Nb", 0.1895, 0.4189, 0.7731], ["Nb", 0.9126, 0.0956, 0.8831], ["O", 0.3519, 0.844, 0.9242], ["O", 0.1529, 0.8272, 0.5789], ["Nb", 0.3714, 0.4284, 0.7226], ["O", 0.3397, 0.0398, 0.8756], ["O", 0.6314, 0.9876, 0.9262], ["O", 0.3578, 0.3705, 0.8573], ["O", 0.6568, 0.3496, 0.5785], ["O", 0.4177, 0.1931, 0.6709], ["O", 0.5041, 0.9943, 0.578], ["O", 0.2444, 0.5395, 0.8672], ["O", 0.6379, 0.4592, 0.9175], ["O", 0.0564, 0.2697, 0.9123], ["O", 0.1863, 0.0061, 0.9244], ["Nb", 0.3565, 0.0286, 0.8067], ["Nb", 0.9908, 0.6505, 0.6051], ["O", 0.6673, 0.8343, 0.9677], ["O", 0.9388, 0.7505, 0.851], ["O", 0.3338, 0.1658, 0.9668], ["O", 0.4979, 0.0055, 0.9686], ["O", 0.1547, 0.7617, 0.8805], ["Nb", 0.1999, 0.3871, 0.841], ["O", 0.9997, 0.5235, 0.5788], ["O", 0.9985, 0.622, 0.7893], ["O", 0.3294, 0.9675, 0.6234]]}, "definitions": "The barrier for holes is the channel's valence edge less the insulator's, and that for electrons is the insulator's conduction edge less the channel's. By our own rule, the glass's valence edge passes over one filled level for every 20 anions, which in oxides usually puts it 0.2 to 0.7 eV under the highest, and with nitrogen can put it further. Its conduction edge passes over up to as many empty levels that are spread over fewer than ten atoms.", "run_times": ["r²SCAN and HSE06 on the channel's crystal (8 atoms): 8 s on 16 vCPUs (Intel Xeon).", "melt, quench and vibrations of the glass with PET-MAD, 6 runs (102 atoms): 1,873 to 2,025 s each on 4 vCPUs (AMD EPYC).", "r²SCAN relaxation of the glass in the DFT code, 6 runs (102 atoms): 203 to 1,631 s each on 16 vCPUs (Intel Xeon).", "levels of the glass in the DFT code, once with HSE06 and twice with dielectric-dependent PBE0, 6 runs (102 atoms): 338 to 811 s each on 16 vCPUs (AMD EPYC, Intel Xeon).", "melt and quench of the insulator on the channel with PET-MAD, 10 runs (275 atoms): 1,117 to 1,747 s each on 16 vCPUs (AMD EPYC, Intel Xeon).", "r²SCAN relaxation of the stack in the DFT code, 10 runs (371 atoms): 229 to 821 s each on 16 vCPUs (AMD EPYC, Intel Xeon)."]}